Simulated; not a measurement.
{"formula": "HgSO4", "space_group": "Pmn2_1", "property": "relaxed structure and ground state", "method": {"name": "PBE+D3", "program": "dft", "in_general": "The crystal is relaxed with density functional theory in a plane-wave PAW code, using PBE+D3, with spin. That is PBE, a GGA functional, with the D3(BJ) correction for dispersion forces. DFT starts from a learned potential's guess (PET-MAD or PET-OMat) where that lies near the starting structure, and from the starting structure too where the guess goes far. A few collinear magnetic orders are tried wherever a moment survives, and the relaxation keeps the starting symmetry unless such an order lowers it. All this is at 0 K, for perfectly ordered crystals, without zero-point energy, spin–orbit coupling or a Hubbard U."}, "values": {"volume_Å3_per_atom": 13.16, "density_g_per_cm3": 6.24, "formation_energy_eV_per_atom": -1.05, "band_gap_eV": 1.45, "least_direct_gap_eV": 1.79, "magnetic_order": "none"}, "structure": {"cell": {"a": 6.616, "b": 4.86, "c": 4.912}, "sites": [["Hg", "2a", 0, 0.182, 0], ["S", "2a", 0, 0.6781, 0.4895], ["O", "2a", 0, 0.3763, 0.434], ["O", "2a", 0, 0.715, 0.7897], ["O", "4b", 0.1785, 0.8165, 0.3558]], "relaxed_in": "PBE+D3", "starting_structure": "a measured one from the Crystallography Open Database", "before_relaxation": {"space_group": "Pmn2_1", "cell": {"a": 6.572, "b": 4.778, "c": 4.812}, "sites": [["Hg", "2a", 0, 0.1724, 0], ["S", "2a", 0, 0.6745, 0.4944], ["O", "2a", 0, 0.3709, 0.432], ["O", "2a", 0, 0.7124, 0.7893], ["O", "4b", 0.1791, 0.8104, 0.3561]]}}, "measured": ["Measured at an unlisted temperature: a = 6.572 Å, b = 4.778 Å and c = 4.812 Å (Zeitschrift für Kristallographie 153, 121, 1980; COD 8103528). The relaxed volume is 4.5% larger. In the measured cell, the relaxed fractional coordinates put every atom within 0.05 Å of its measured place."], "notes_on_the_results": {"notes": ["Relaxed HgSO₄: space group Pmn2_1, 12 atoms in the primitive cell, 13.16 Å³ per atom, 6.24 g/cm³", "Neighbours: Hg has 7 O at 2.24 to 2.79 Å [1 more O at 2.94 Å]. S has 4 O (2 at 1.49 and 2 at 1.51 Å). O1 has 1 S at 1.49 Å and 1 Hg at 2.33 Å (S–O–Hg 124°). O2 has 1 S at 1.49 Å and 2 Hg at 2.49 and 2.79 Å. O3 has 1 S at 1.51 Å and 2 Hg at 2.24 and 2.76 Å.", "Formation energy: −1.050 eV per atom, from bcc Hg (space group Im-3m; PBE+D3 puts this form 10 meV per atom lower than α-Hg), orthorhombic S₈ (space group Fddd) and O₂ molecules.", "Magnetism: no moments survive from a start with parallel spins.", "Band gap (PBE+D3): 1.45 eV, indirect, from the zone-boundary point k = (0.5, 0, 0.5) to Γ. The least direct gap is 1.79 eV, at Γ. Here k is in the reciprocal axes of the conventional cell."]}, "run_times": {"this_calculation": ["PBE+D3 single point (12 atoms, 72 k-points, spin-polarised): 11 s on 4 vCPUs (AMD EPYC).", "PBE+D3 relaxation, 2 runs (12 atoms, 72 k-points): 12 s (4 steps) and 17 s (10 steps) on 4 vCPUs (AMD EPYC).", "PBE+D3 relaxation (12 atoms, 240 k-points, 2 steps): 5 s on 16 vCPUs (AMD EPYC).", "PBE+D3 single point with band energies, 3 runs (12 atoms, 72 k-points): from 6 s (bands at 17 k-points) to 17 s (bands at 103 k-points) on 4 vCPUs (AMD EPYC), summing to 31 s.", "s-dftd3, D3 dispersion energies at several volumes (12 atoms): 1 s on 4 vCPUs (AMD EPYC).", "Together these used 6.1 vCPU-minutes."]}}